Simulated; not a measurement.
{"formula": "Ti6Nb5Pt", "space_group": "Immm", "property": "optical response and colour of a metal", "method": {"name": "r²SCAN", "program": "dft", "known_error": "In our tests on 21 metals, its reflectance near 633 nm missed the measured one by 4 percentage points in the median, but by 19 to 28 in copper, TiN and AuAl₂, and in an earlier test by 38 in VN."}, "notes": ["The spectrum is that of independent particles, without local fields or spin–orbit coupling. The free electrons' damping isn't calculated, but taken as 0.1 eV. The transitions between bands are smeared by 0.1 eV, and their lifetimes, which would smooth peaks and dips, are left out.", "A reflectance is a flat surface's at normal incidence, and the colour is that of its mirror reflection in daylight. They and ε are means over polarisations. The film is free-standing and has that mean ε, and the sunlight is AM1.5G. The sphere is far smaller than the wavelength, and a value for a range is a mean over photon energy.", "The lowest plasmon is taken as the first energy at which ε₁ rises through zero with an ε₂ under 2, or under 5 if that zero is sharp. The strongest peak of energy loss can lie far higher. Over 8 eV ε₁ often grazes zero, so the plasmon can be many eV wide, and another zero could have counted. Its energy hasn't been tested against measurement."], "values": {"unscreened_plasma_energy_of_free_electrons_eV": 4.13, "least_unscreened_plasma_energy_over_polarisations_eV": 3.65, "polarisation_of_plasmon_and_onset": "along b", "lowest_plasmon_eV": 10.77, "interband_onset_eV": null, "reflectance_percent": {"450 nm": 54, "550 nm": 57, "633 nm": 61, "650 nm": 61}, "permittivity_at_633_nm": {"ε1": -6.0, "ε2": 23}, "interband_ε2": {"0.5 eV": 136, "0.75 eV": 69, "1 eV": 40, "1.25 eV": 30, "1.5 eV": 28, "2 eV": 22, "3 eV": 17, "5 eV": 9.8}, "plasmonic_quality_−ε1/ε2_at_633_nm": 0.27, "colour_CIELAB": {"L*": 81, "a*": 1, "b*": 4, "C*": 4}, "sunlight_absorbed_by_an_opaque_piece_percent": 33, "daylight_through_a_10_nm_film_percent": 21, "width_of_hyperbolic_range_eV": 0.0, "absorption_of_a_small_sphere_in_water_um2_per_um3": {"400 to 700 nm": 14, "700 to 1350 nm": 4.1}, "mean_interband_ε2_from_800_to_2500_nm": 53}, "structure": {"cell": {"a": 4.565, "b": 6.595, "c": 13.499}, "sites": [["Ti", "4g", 0, 0.2662, 0], ["Ti", "8l", 0, 0.2421, 0.3362], ["Nb", "2b", 0, 0.5, 0.5], ["Nb", "4i", 0, 0, 0.1586], ["Nb", "4j", 0.5, 0, 0.3252], ["Pt", "2c", 0.5, 0.5, 0]], "relaxed_in": "r²SCAN", "starting_structure": "a calculated one from the Alexandria database"}, "ground_state": {"method": "r²SCAN", "program": "dft", "energy_above_hull_meV_per_atom": 90, "magnetic_order": "none"}, "notes_on_the_results": {"notes": ["The free electrons' plasma energy is 4.13 eV (3.7 along a, 4.7 along b and 4.0 along c). The plasmon is given for light polarised along b, where the crystal conducts best. With the transitions between bands, the lowest plasmon lies at 10.77 eV, where that polarisation's ε₁ rises through zero and ε₂, with the free electrons' part, is 1.5.", "For light polarised along b, the ε₂ of the transitions between bands is already over 1 at 0.3 eV, the lowest energy that is looked at, so no onset is given. A clear window, in which it stays under 1 just above the plasmon, is looked for only where the plasmon lies under 5 eV.", "At 633 nm, depending on the polarisation, it reflects 62% along a, 62% along b and 59% along c, a contrast of 3 points.", "The absorption of a small sphere of it in water has no strong, clear peak between 0.5 and 5 eV, but rises to 45 μm² per μm³ by 5 eV. The sphere's plasmon needs ε₁ near −3.5 and a small ε₂."]}, "run_times": {"this_property": ["r²SCAN single point with independent-particle optics (12 atoms, 320 k-points, 160-point k-mesh for the optics, 202 bands, k·p interpolation between the k-points): 3.7 min on 4 vCPUs (Intel Xeon)."]}}